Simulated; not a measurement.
{"formula": "Au5GeBi2", "space_group": "Cm", "property": "optical response and colour of a metal", "method": {"name": "r²SCAN", "program": "dft", "known_error": "In our tests on 21 metals, its reflectance near 633 nm missed the measured one by 4 percentage points in the median, but by 19 to 28 in copper, TiN and AuAl₂, and in an earlier test by 38 in VN."}, "notes": ["The spectrum is that of independent particles, without local fields or spin–orbit coupling. The free electrons' damping isn't calculated, but taken as 0.1 eV. The transitions between bands are smeared by 0.1 eV, and their lifetimes, which would smooth peaks and dips, are left out.", "A reflectance is a flat surface's at normal incidence, and the colour is that of its mirror reflection in daylight. They and ε are means over polarisations. The film is free-standing and has that mean ε, and the sunlight is AM1.5G. The sphere is far smaller than the wavelength, and a value for a range is a mean over photon energy.", "r²SCAN puts the filled d bands of Au too high, so any transitions from them begin too low, in a true metal by some tenths of an eV.", "The lowest plasmon is taken as the first energy at which ε₁ rises through zero with an ε₂ under 2, or under 5 if that zero is sharp. The strongest peak of energy loss can lie far higher. Over 8 eV ε₁ often grazes zero, so the plasmon can be many eV wide, and another zero could have counted. Its energy hasn't been tested against measurement."], "values": {"unscreened_plasma_energy_of_free_electrons_eV": 4.36, "least_unscreened_plasma_energy_over_polarisations_eV": 4.07, "polarisation_of_plasmon_and_onset": "in the direction in which the crystal conducts best", "lowest_plasmon_eV": 10.94, "interband_onset_eV": null, "reflectance_percent": {"450 nm": 64, "550 nm": 67, "633 nm": 65, "650 nm": 65}, "permittivity_at_633_nm": {"ε1": -8.1, "ε2": 30}, "interband_ε2": {"0.5 eV": 112, "0.75 eV": 74, "1 eV": 56, "1.25 eV": 48, "1.5 eV": 36, "2 eV": 30, "3 eV": 15, "5 eV": 5.8}, "plasmonic_quality_−ε1/ε2_at_633_nm": 0.27, "colour_CIELAB": {"L*": 85, "a*": -1, "b*": 2, "C*": 3}, "sunlight_absorbed_by_an_opaque_piece_percent": 32, "daylight_through_a_10_nm_film_percent": 15, "width_of_hyperbolic_range_eV": 0.0, "absorption_of_a_small_sphere_in_water_um2_per_um3": {"400 to 700 nm": 12, "700 to 1350 nm": 3.4}, "mean_interband_ε2_from_800_to_2500_nm": 61}, "structure": {"cell": {"a": 6.808, "b": 8.974, "c": 5.944, "beta": 109.95}, "sites": [["Au", "2a", 0, 0, 0], ["Au", "2a", 0.2116, 0, 0.5971], ["Au", "2a", 0.4469, 0, 0.2681], ["Au", "4b", 0.2477, 0.239, 0.9449], ["Ge", "2a", 0.586, 0, 0.9132], ["Bi", "4b", 0.3228, 0.3029, 0.4603]], "relaxed_in": "r²SCAN", "starting_structure": "a calculated one from the Alexandria database"}, "ground_state": {"method": "r²SCAN", "program": "dft", "energy_above_hull_meV_per_atom": 64, "magnetic_order": "none"}, "notes_on_the_results": {"notes": ["The free electrons' plasma energy is 4.36 eV (4.9 at 6° from a, 4.1 nearly perpendicular to the ab plane and 4.1 along b). The plasmon is given for light polarised in the direction in which the crystal conducts best. With the transitions between bands, the lowest plasmon lies at 10.94 eV, where that polarisation's ε₁ rises through zero and ε₂, with the free electrons' part, is 1.3.", "For light polarised in the direction in which the crystal conducts best, the ε₂ of the transitions between bands is already over 1 at 0.3 eV, the lowest energy that is looked at, so no onset is given. A clear window, in which it stays under 1 just above the plasmon, is looked for only where the plasmon lies under 5 eV.", "At 633 nm, depending on the polarisation, the reflectance runs from 62 to 68%, a contrast of 6 points.", "The absorption of a small sphere of it in water has no strong, clear peak between 0.5 and 5 eV, but rises to 93 μm² per μm³ by 5 eV. The sphere's plasmon needs ε₁ near −3.5 and a small ε₂."]}, "run_times": {"this_property": ["r²SCAN single point with independent-particle optics (8 atoms, 384 k-points, 120 bands, k·p interpolation between the k-points): 3.3 min on 4 vCPUs (AMD EPYC)."]}}